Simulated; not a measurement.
{"formula": "Zr4RuCu3", "space_group": "P4/mmm", "property": "Bader charges", "method": {"name": "r²SCAN, with Bader's analysis of the density", "program": "our DFT code", "known_error": "In our tests on over 100 crystals, our DFT code's and VASP's mean charges of an element differed by 0.01 e in the median, and by about 0.3 e at most, in perchlorates, where our DFT code's match a calculation with all the electrons."}, "notes": ["Sites are numbered by element in the order of the structure's list, and are given only where an element's atoms differ by 0.05 e or more.", "A Bader charge is not an oxidation state: in a salt it's usually smaller, and in an alloy it also counts how the atoms share the space.", "Our own script averages the atoms' charges, and gives any maximum of the density on a bond between two like atoms of a non-metal or metalloid to those atoms.", "Electrons between the atoms, as in an electride, count as an atom's unless the density has a maximum there."], "structure": {"cell": {"a": 4.598, "c": 6.538}, "sites": [["Zr", "4i", 0, 0.5, 0.2496], ["Ru", "1a", 0, 0, 0], ["Cu", "1b", 0, 0, 0.5], ["Cu", "1c", 0.5, 0.5, 0], ["Cu", "1d", 0.5, 0.5, 0.5]], "relaxed_in": "r²SCAN", "starting_structure": "a calculated one from the Alexandria database"}, "values": {"mean_charges_e": {"Zr": 1.35, "Ru": -1.9, "Cu": -1.17}, "charges_of_unlike_sites_e": {"Cu1": -1.18, "Cu2": -1.03, "Cu3": -1.3}, "mean_basin_volumes_Å3": {"Zr": 14.9, "Ru": 23.8, "Cu": 18.2}}, "ground_state": {"method": "r²SCAN", "program": "our DFT code", "energy_above_hull_meV_per_atom": 56, "magnetic_order": "none"}, "run_times": {"this_property": ["Our DFT code, r²SCAN single point with Bader charges (8 atoms, 640 k-points): 25 s on 4 vCPUs (AMD EPYC)."]}}